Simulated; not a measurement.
{"material": "amorphous SiO₂/largely crystalline HfO₂ with an oxide layer of 75% Tm and 25% Po", "family": "dipole layers between amorphous silica and largely crystalline hafnia", "design": {"dopant": "Po", "codopant": "Tm", "share": 75}, "added_cations_1e14_per_cm2": {"Po": 1.81, "Tm": 5.44}, "method": "Learned potentials made this structure. NEP89 quenched the two films, and PET-MAD relaxed them, and then, with every mass set to 25 u, melted the middle of the stack at 5000 K, held it at 3200 K for 4.5 ps, cooled it to 1400 K in 9 ps and then to 100 K, and relaxed it. r²SCAN in our DFT code at 500 eV (PAW, Γ point, dipole correction) then relaxed it for up to 12 steps, towards 0.12 eV/Å. Atoms tagged 0 stayed where the potentials put them, and those tagged 2 moved as one body. The undoped stacks' and crystalline oxides' values were calculated beforehand in our DFT code, with the same PAW files. A threshold shift is the vacuum step of a blank, which is the same stack with a layer of HfO₂, less this stack's. The learned potential is poor for open 4f shells, so it melted Lu in place of Tm, and only the DFT relaxation tells the two apart. There Tm is trivalent, with its 4f electrons held in the core, so their levels are left out of the gap.", "check_against_measurements": "This method missed its check: for six elements, differences between mean shifts were 0.32 V off, where 0.25 was allowed and predicting no change gives 0.44. That supports a large change's direction, and not its size. The other quantities are unchecked. No measured shift was compared for Po. No measured shift was compared for Tm.", "limits": "There is no silicon channel, gate metal or fixed charge, and the layer was put at the interface by hand. The potentials have no explicit long-range electrostatics. PET-MAD's energies favour large dipoles more than r²SCAN's do, so it probably exaggerates differences between layers. The slab's free faces can set its gap. The melt's height is fixed by an assumed volume for each oxide, which the added thickness mostly repeats.", "note": "This is one small glass. Its step scatters from glass to glass by 0.6 to 1.2 V, depending on the layer, so only the mean of many is a prediction. A state's shares are as our DFT code divides it among the atoms, and another division would give other shares.", "caution": "Some of these results are doubtful; see the notes after them.", "zero_of_the_shifts": "The blank only adds HfO₂ to HfO₂, which should shift nothing, yet its vacuum step lies 0.26 ± 0.05 V from that of the stack with no layer, for an unknown cause. So the zero of these shifts is unsure by about that much, and those from the blank were mostly more negative than the measured ones.", "threshold_shift_of_all_cells_V": {"mean": -0.529, "standard_error": 0.073, "cells": 125, "mean_from_the_stack_with_no_layer": -0.262}, "r2SCAN": {"vacuum_step_hafnia_less_silica_eV": 0.597, "slab_gap_eV": 2.901, "highest_filled_state_shares": {"O": 0.96, "Si": 0.0, "Hf": 0.04, "Tm": 0.0, "Po": 0.0}, "lowest_empty_state_shares": {"O": 0.5, "Si": 0.01, "Hf": 0.0, "Tm": 0.06, "Po": 0.43}, "threshold_shift_V": -2.274, "largest_force_left_eV_per_angstrom": 0.057, "dopants": {"Po": {"effective_coordination_number": 3.24, "oxygen_bond_angstrom": 2.014, "share_of_its_oxygens_on_Si": 0.43, "share_of_its_oxygens_on_Hf": 0.0}, "Tm": {"effective_coordination_number": 5.22, "oxygen_bond_angstrom": 2.213, "share_of_its_oxygens_on_Si": 0.46, "share_of_its_oxygens_on_Hf": 0.5}}, "Si_O_Si_bridges": 39, "oxygens_on_one_Si": 18, "O_O_bonds": 0}, "structure_from_the_learned_potentials": {"cell_angstrom": [10.5, 10.5, 29.0], "elements": "O O O O Si O O Si Si Si O O Si O O O O Si Si O O O O O Si Si O Si O O O O O Si Si Si O Si Si Si Si O O O O O O Si O O O O O O O O O O Si Si Si O O Si O O Si O O O Si O O O Hf O O Hf O O O Hf O O Hf O Hf Hf O O O O Hf Hf Hf O O O Hf Hf O O O O O O O Hf Hf Hf Hf O O Hf Hf O O O O Hf O O Hf Hf O Hf O Hf O O O Hf O O O O O O Hf O O O O O Tm O O O Tm O O Tm Po O O Tm O O Po Tm O Tm O O O", "tags": "010010111110011101101110100110101000000001110010011010100001000001101110212112121222212221121112211222222211111112221111121121121212121222221211111111111111111111111", "positions_angstrom": [[6.782, 2.084, 7.367], [9.574, 8.381, 10.425], [2.41, 1.189, 8.165], [6.141, 0.869, 5.128], [0.217, 7.612, 11.353], [6.708, 7.78, 6.396], [7.032, 7.688, 12.956], [0.067, 0.884, 11.452], [10.124, 5.384, 9.641], [6.24, 8.418, 11.758], [8.894, 4.342, 13.227], [4.824, 8.987, 5.249], [7.979, 6.825, 6.814], [6.098, 10.044, 11.781], [4.711, 6.152, 9.676], [0.743, 6.409, 10.259], [10.348, 5.186, 8.049], [2.543, 0.392, 9.599], [8.356, 7.554, 9.738], [9.706, 1.882, 7.77], [1.513, 0.985, 10.695], [10.288, 8.959, 18.522], [8.627, 5.952, 10.043], [5.014, 4.557, 7.565], [5.35, 0.736, 11.02], [10.426, 5.354, 6.434], [1.465, 5.712, 5.982], [9.31, 3.507, 11.858], [2.247, 9.316, 9.152], [2.702, 5.34, 8.26], [10.2, 4.077, 10.591], [10.083, 3.88, 5.878], [10.284, 2.266, 12.276], [9.359, 0.531, 8.604], [7.016, 2.098, 5.755], [4.957, 0.007, 5.856], [5.346, 5.989, 5.306], [6.513, 0.741, 8.224], [1.21, 9.049, 7.888], [5.143, 7.518, 5.916], [9.977, 2.309, 6.224], [6.943, 8.058, 10.314], [5.106, 8.962, 16.686], [3.074, 5.805, 11.994], [9.336, 6.486, 5.939], [7.905, 10.429, 8.243], [3.934, 0.243, 10.395], [2.366, 6.455, 7.133], [0.948, 1.643, 5.889], [4.737, 7.838, 11.905], [6.172, 1.222, 9.701], [7.331, 5.355, 7.003], [9.9, 6.948, 12.544], [8.602, 1.874, 5.415], [0.965, 4.429, 13.327], [1.222, 7.476, 7.678], [6.362, 3.542, 5.354], [3.753, 7.246, 6.779], [2.174, 0.802, 6.569], [0.586, 10.467, 14.277], [5.979, 4.816, 6.284], [10.334, 9.829, 8.163], [5.356, 10.391, 7.453], [4.13, 4.898, 8.881], [1.809, 9.721, 6.54], [1.571, 8.367, 11.632], [2.09, 3.579, 17.519], [3.577, 0.885, 5.748], [9.519, 0.738, 10.216], [3.753, 3.845, 13.662], [8.335, 0.518, 15.399], [8.545, 7.534, 8.134], [7.627, 5.556, 22.046], [7.666, 5.446, 18.834], [2.375, 6.675, 22.342], [6.246, 4.651, 12.62], [9.338, 6.951, 20.262], [9.377, 1.424, 22.344], [9.756, 10.186, 15.278], [7.625, 8.082, 21.854], [9.335, 1.291, 20.124], [4.125, 4.092, 23.442], [4.117, 2.835, 21.859], [5.875, 8.048, 23.805], [2.375, 1.426, 22.344], [0.032, 6.268, 17.909], [5.877, 6.674, 22.337], [4.124, 9.341, 23.44], [2.378, 5.241, 23.872], [1.907, 3.936, 15.959], [0.078, 10.361, 12.711], [0.622, 8.082, 21.856], [7.537, 7.595, 19.508], [7.424, 0.843, 18.966], [4.214, 2.302, 19.346], [5.878, 5.24, 23.866], [0.623, 2.832, 21.861], [7.445, 7.636, 17.507], [3.202, 8.763, 15.817], [5.876, 1.424, 22.342], [9.376, 2.797, 23.814], [2.373, 8.049, 23.812], [5.875, 10.488, 23.869], [2.376, 10.49, 23.87], [4.125, 0.309, 22.05], [7.625, 2.832, 21.858], [7.846, 0.565, 16.976], [9.294, 4.703, 17.942], [7.244, 3.852, 19.994], [0.341, 2.497, 19.85], [4.098, 5.852, 19.446], [4.682, 6.267, 17.658], [7.226, 9.523, 19.508], [0.625, 9.337, 23.441], [7.626, 9.336, 23.439], [9.376, 10.487, 23.871], [9.206, 7.17, 15.257], [2.024, 8.123, 17.193], [6.076, 1.803, 20.277], [5.644, 0.394, 16.209], [3.778, 0.237, 15.406], [7.626, 0.307, 22.052], [8.432, 6.438, 13.742], [5.914, 7.102, 16.434], [9.375, 8.045, 23.808], [0.573, 7.495, 19.455], [2.427, 6.786, 20.14], [7.627, 4.09, 23.439], [5.55, 2.359, 15.483], [9.374, 5.239, 23.868], [6.588, 5.758, 14.943], [0.626, 4.089, 23.445], [2.355, 1.764, 20.109], [5.874, 2.8, 23.81], [3.993, 3.64, 9.905], [0.626, 0.306, 22.051], [0.628, 5.554, 22.052], [2.374, 2.799, 23.816], [9.378, 6.673, 22.339], [4.117, 8.084, 21.856], [5.41, 1.048, 18.123], [4.125, 5.558, 22.051], [8.91, 4.264, 16.019], [9.6, 4.05, 19.924], [7.142, 3.584, 14.768], [7.969, 2.832, 11.288], [7.01, 10.35, 14.786], [1.452, 9.199, 14.77], [3.142, 7.402, 10.595], [0.532, 3.134, 17.909], [2.703, 4.388, 18.778], [4.79, 6.09, 13.362], [2.436, 3.905, 12.124], [5.297, 2.109, 11.871], [1.229, 1.435, 14.604], [10.465, 8.268, 16.528], [3.195, 2.352, 17.46], [8.655, 1.966, 14.755], [6.154, 3.742, 10.836], [3.359, 2.349, 15.221], [4.195, 7.248, 14.988], [0.003, 3.324, 14.83], [7.822, 2.89, 18.44], [5.205, 4.082, 19.584], [5.816, 6.741, 20.217]]}, "structure_after_r2SCAN": {"cell_angstrom": [10.5, 10.5, 29.0], "elements": "O O O O Si O O Si Si Si O O Si O O O O Si Si O O O O O Si Si O Si O O O O O Si Si Si O Si Si Si Si O O O O O O Si O O O O O O O O O O Si Si Si O O Si O O Si O O O Si O O O Hf O O Hf O O O Hf O O Hf O Hf Hf O O O O Hf Hf Hf O O O Hf Hf O O O O O O O Hf Hf Hf Hf O O Hf Hf O O O O Hf O O Hf Hf O Hf O Hf O O O Hf O O O O O O Hf O O O O O Tm O O O Tm O O Tm Po O O Tm O O Po Tm O Tm O O O", "tags": "010010111110011101101110100110101000000001110010011010100001000001101110212112121222212221121112211222222211111112221111121121121212121222221211111111111111111111111", "positions_angstrom": [[6.782, 2.084, 7.367], [9.569, 8.397, 10.422], [2.41, 1.189, 8.165], [6.141, 0.869, 5.128], [0.227, 7.631, 11.343], [6.708, 7.78, 6.396], [7.134, 7.729, 12.916], [0.046, 0.903, 11.439], [10.128, 5.41, 9.641], [6.279, 8.419, 11.758], [8.876, 4.346, 13.196], [4.824, 8.987, 5.249], [7.979, 6.825, 6.814], [6.093, 10.042, 11.782], [4.717, 6.177, 9.627], [0.741, 6.453, 10.214], [10.348, 5.186, 8.049], [2.536, 0.397, 9.605], [8.357, 7.564, 9.742], [9.706, 1.882, 7.77], [1.497, 0.998, 10.677], [10.441, 9.079, 18.5], [8.621, 5.959, 10.03], [5.014, 4.557, 7.565], [5.348, 0.729, 11.027], [10.426, 5.354, 6.434], [1.465, 5.712, 5.982], [9.313, 3.54, 11.834], [2.256, 9.327, 9.134], [2.702, 5.34, 8.26], [10.239, 4.108, 10.585], [10.083, 3.88, 5.878], [10.276, 2.291, 12.24], [9.359, 0.531, 8.604], [7.016, 2.098, 5.755], [4.957, 0.007, 5.856], [5.346, 5.989, 5.306], [6.513, 0.741, 8.224], [1.21, 9.049, 7.888], [5.143, 7.518, 5.916], [9.977, 2.309, 6.224], [6.939, 8.086, 10.282], [5.137, 8.997, 16.552], [3.048, 5.817, 11.906], [9.336, 6.486, 5.939], [7.905, 10.429, 8.243], [3.922, 0.24, 10.408], [2.366, 6.455, 7.133], [0.948, 1.643, 5.889], [4.79, 7.804, 11.895], [6.154, 1.206, 9.695], [7.331, 5.355, 7.003], [9.927, 6.917, 12.506], [8.602, 1.874, 5.415], [0.95, 4.488, 13.298], [1.222, 7.476, 7.678], [6.362, 3.542, 5.354], [3.753, 7.246, 6.779], [2.174, 0.802, 6.569], [0.604, 10.523, 14.23], [5.979, 4.816, 6.284], [10.334, 9.829, 8.163], [5.356, 10.391, 7.453], [4.13, 4.898, 8.881], [1.809, 9.721, 6.54], [1.577, 8.402, 11.592], [2.03, 3.596, 17.455], [3.577, 0.885, 5.748], [9.502, 0.744, 10.205], [3.741, 3.891, 13.583], [8.381, 0.556, 15.383], [8.545, 7.534, 8.134], [7.519, 5.556, 21.956], [7.593, 5.464, 18.756], [2.267, 6.675, 22.253], [6.256, 4.659, 12.54], [9.228, 6.992, 20.176], [9.269, 1.423, 22.254], [9.818, 10.252, 15.274], [7.517, 8.082, 21.764], [9.239, 1.296, 20.033], [4.017, 4.091, 23.353], [4.009, 2.835, 21.77], [5.768, 8.047, 23.716], [2.267, 1.426, 22.254], [0.005, 6.393, 17.878], [5.769, 6.674, 22.248], [4.016, 9.34, 23.351], [2.27, 5.241, 23.783], [1.907, 3.98, 15.894], [0.037, 10.375, 12.681], [0.514, 8.081, 21.767], [7.416, 7.596, 19.458], [7.367, 0.847, 18.917], [4.148, 2.269, 19.283], [5.77, 5.239, 23.776], [0.515, 2.832, 21.772], [7.41, 7.637, 17.448], [3.253, 8.821, 15.647], [5.768, 1.424, 22.253], [9.268, 2.796, 23.724], [2.265, 8.048, 23.722], [5.767, 10.488, 23.779], [2.268, 10.49, 23.78], [4.017, 0.309, 21.961], [7.517, 2.832, 21.769], [7.864, 0.564, 16.938], [9.274, 4.827, 17.918], [7.142, 3.863, 19.896], [0.26, 2.492, 19.75], [4.007, 5.85, 19.348], [4.658, 6.256, 17.573], [7.102, 9.52, 19.392], [0.517, 9.337, 23.352], [7.518, 9.336, 23.35], [9.268, 10.486, 23.781], [9.254, 7.288, 15.217], [2.145, 8.183, 17.037], [5.982, 1.787, 20.196], [5.676, 0.422, 16.118], [3.833, 0.302, 15.267], [7.518, 0.307, 21.962], [8.474, 6.47, 13.77], [5.89, 7.122, 16.373], [9.267, 8.045, 23.719], [0.507, 7.582, 19.516], [2.344, 6.798, 20.066], [7.519, 4.09, 23.349], [5.562, 2.412, 15.431], [9.267, 5.239, 23.778], [6.602, 5.789, 14.873], [0.518, 4.088, 23.356], [2.258, 1.777, 20.015], [5.767, 2.799, 23.721], [4.008, 3.644, 9.888], [0.518, 0.305, 21.961], [0.52, 5.554, 21.963], [2.266, 2.799, 23.726], [9.27, 6.673, 22.25], [4.009, 8.084, 21.767], [5.374, 1.063, 18.012], [4.017, 5.558, 21.962], [8.922, 4.398, 15.969], [9.542, 4.063, 19.824], [7.176, 3.628, 14.802], [8.001, 2.888, 11.167], [7.079, 10.418, 14.696], [1.494, 9.257, 14.645], [3.178, 7.448, 10.579], [0.463, 3.146, 17.793], [2.58, 4.44, 18.702], [4.764, 6.029, 13.328], [2.381, 3.955, 12.105], [5.312, 2.108, 11.863], [1.259, 1.492, 14.505], [10.573, 8.315, 16.53], [3.139, 2.374, 17.399], [8.705, 2.028, 14.79], [6.154, 3.705, 10.829], [3.39, 2.394, 15.175], [4.218, 7.258, 14.884], [0.016, 3.383, 14.84], [7.725, 2.905, 18.357], [5.101, 4.068, 19.472], [5.708, 6.726, 20.137]]}, "notes_on_the_results": {"known_limit": "Where our DFT code holds a lanthanide's 4f shell in the core, it uses pslibrary's PAW files with an added f projector. That projector was set by agreement with VASP, so a repeat in VASP isn't wholly independent. "}, "run_times": ["melt and quench of 2 cells with the learned potential PET-MAD, 64 runs (165 atoms): 2,279 to 7,648 s each on 4 vCPUs (AMD EPYC, Intel Xeon).", "r²SCAN relaxation in our DFT code, 127 runs (165 atoms): 363 to 1,879 s each on 16 vCPUs (AMD EPYC, Intel Xeon).", "HSE06 single point in our DFT code, 4 runs (165 atoms): 775 to 1,304 s each on 16 vCPUs (AMD EPYC, Intel Xeon)."]}